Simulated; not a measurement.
{"film": "amorphous In–Ga–Zn oxide (In:Ga:Zn = 10:1:1)", "defect": "one H in an oxygen vacancy", "method": "Plane-wave PAW DFT in VASP 6.6.1, with the potentials In_d, Ga_d_GW, Zn, O and H, at 450 eV, in a periodic amorphous cell of about 72 metal atoms, made self-consistent at the one k-point (¼, ¼, ¼). Each run begins with a rough one in PBEsol, which in a charged cell gives a BRMIX warning, as it starts from neutral atoms. Every run is a single point at a structure that r²SCAN relaxed in our DFT code, in a cell that a learned potential had quenched. A defect's structure is a minimum from a search about one site. It needn't be the lowest there, nor its charge the stable one. The cell has one defect for about 100 O, and a uniform background cancels any charge. Its O are matched to the perfect film's by the least movement, which also names any vacant site, and a distance from the defect is from the nearest of that site and its H. r²SCAN and LAK are meta-GGAs, and HSE06 is a screened hybrid. A hyperfine coupling, as ESR or ENDOR sees it, is between the cell's one unpaired electron and a nucleus, with the atoms at rest, scalar relativity and no spin–orbit coupling. It has an isotropic (Fermi contact) part and a dipolar one, and its principal values include both. The core's polarisation is included for O, and left out for the metals. The nuclear g-factors are 5.586 for ¹H, −0.758 for ¹⁷O, 1.231 for ¹¹⁵In, 1.344 for ⁶⁹Ga and 0.350 for ⁶⁷Zn, from PySCF's table. An atom's spin is that within its own sphere, so the atoms' spins add up to less than one, and H's small sphere holds only about 37% of a neutral H atom's. The spread is the share of the atoms over which the spin lies, by the participation ratio of their spins' sizes. The pattern's standard deviation is that in field of all the ESR lines together, resolved splittings included, from the couplings of all the cell's In, Ga and H, taken as those isotopes, over all directions, at a g of 2 and in a much greater field. It isn't one line's width, and where one nucleus gives most of it, ESR may see separate lines. In, Ga and Zn count as bonded to O within 2.65, 2.35 and 2.5 Å, and to H within 2.45, 2.2 and 2.25, and H to O within 1.3.", "film's_making": "The film is modelled by 7 cubic, periodic and stoichiometric cells of 177 atoms, with no surface and no hydrogen of their own. A learned potential cooled each from a melt, at 30 K/ps from 1,900 to 700 K, at no pressure. Most compositions were cooled more slowly, but those like this one then tend to crystallise. 1 more of this film's cells was dropped for beginning to crystallise. r²SCAN relaxed the cells to zero pressure, though a cube keeps a shear stress of about 1 GPa, and aged them: it put a vacancy (neutral, and +2) or a proton at each O, or a hydride beside each metal atom, relaxed, undid that and relaxed again, and kept any form that was over 0.04 eV lower with no O–O or metal–metal bond. A wider search can still find lower ones. A sputtered or ALD film isn't made so, and its structure may differ.", "known_errors": "Such a form is almost never the stable one, and many sites have none. Of about 2,100, 99% lay over the mean of the two neighbouring charges in HSE06, and a neutral H atom by 1.7 to 3.2 eV. In eight small radicals in r²SCAN, each element's largest principal values were on average within 3% of those of PySCF with all electrons. In another, whose spin lies in a p orbital of O, r²SCAN's isotropic part there was 50% too large, and HSE06's 4%. At a Zn with spin in its d shell, the core's term that is left out can exceed the isotropic coupling. In six defects' cells in r²SCAN, four k-points moved the largest isotropic coupling by at most 3%, though in three the gap closed, so a larger cell, which wasn't tried, might not hold the electron so. LAK's and HSE06's values are at r²SCAN's structure, and would differ at their own. No second code has repeated a film.", "lab_check": "Against the largest principal values at ten nuclei, of interstitial Zn in ZnSe, H in CaF₂, muonium in MgO and the radicals ZnH, GaO and InO, HSE06's median miss was 5%, with eight within 30%, which passes our bars of 15% and three quarters. r²SCAN's was 5%, and LAK's 6%. But the only Ga and In among them, in GaO and InO, were 46 and 68% too small in HSE06, 30 and 44% in r²SCAN, and 10 and 12% in LAK. We found no measured coupling of a vacancy, or in a film.", "series": "Hyperfine couplings: single H atoms in oxygen vacancies in amorphous In–Ga–Zn oxide (In:Ga:Zn = 10:1:1)", "cell": {"name": "cell 4, site 117", "atoms_with_no_defect": "In60 Ga6 Zn6 O105", "side_Å": 13.36, "film's_density_g/cm³": 6.57}, "charge": "0", "hydrogen_is": "H on metal", "metals_about_the_vacant_site_in_the_perfect_film": "In3", "atoms_within_4_Å_of_the_defect_or_described_below,_by_their_numbers_in_this_cell,_xyz_in_Å": "the vacant site: -0.25 -0.08 -0.31; H 176: 0.00 0.00 0.00; In 51: 0.88 -1.44 0.81; In 33: 1.13 0.65 -1.69; O 89: 1.91 -1.24 -1.16; O 103: 1.91 1.99 -0.32; O 79: -0.28 0.38 -3.13; O 173: -2.44 1.58 -1.22; O 98: -0.74 -1.95 2.13; O 93: -0.08 -3.07 -0.86; In 44: -2.26 0.06 -2.60; O 156: -0.47 2.93 1.28; O 112: -2.54 0.67 2.02; O 154: 2.51 -0.62 2.09; O 150: -2.72 -1.74 -1.82; Ga 61: -2.14 -1.00 2.73; Ga 65: 1.29 3.31 0.82; In 10: 0.97 -2.64 -2.61; In 59: -1.91 3.30 -0.17; In 17: -1.44 2.17 2.99; O 100: 1.44 -3.36 1.53; In 15: 1.06 5.04 -1.93; O 83: -0.97 4.74 -1.27", "about_this_form": ["In r²SCAN this form's highest filled level lies over the conduction edge or within 0.3 eV of it, so in a larger cell the band may take its electrons."], "electrons": "one more than O²⁻, OH⁻, H⁻ and H₂ need", "spin's_spread": {"r²SCAN": 0.049, "LAK": 0.039, "HSE06": 0.033}, "atom_with_the_most_spin_in_its_sphere": {"r²SCAN": "In 59", "LAK": "In 59", "HSE06": "In 59"}, "nuclei,_which_are_any_H_and_the_atoms_with_the_most_spin_or_contact_density": [{"nucleus": "¹H of atom 176", "neighbours_(and_how_many_O_each_metal_has)": "In at 1.87 Å (5 O), In at 2.14 Å (4 O); nearest O at 2.56 and 2.77 Å", "spin_in_s,_p_and_d": {"r²SCAN": "0.004 0.000 0.000", "LAK": "0.003 0.000 0.000", "HSE06": "0.002 0.000 0.000"}, "isotropic_coupling_MHz": {"r²SCAN": 13.7, "LAK": 10.5, "HSE06": 8.9}, "principal_values_MHz": {"r²SCAN": [13.0, 13.3, 14.7], "LAK": [9.8, 10.1, 11.6], "HSE06": [8.1, 8.4, 10.0]}}, {"nucleus": "¹¹⁵In of atom 59", "neighbours": "O at 2.05, 2.08 and 2.08 Å; nearest metal In at 3.21 Å", "from_the_defect_Å": 3.77, "in_the_perfect_film": "O at 2.01, 2.03, 2.04 and 2.06 Å; nearest metal In at 3.39 Å", "moved_from_there_Å": 2.07, "spin_in_s,_p_and_d": {"r²SCAN": "0.150 0.066 0.000", "LAK": "0.172 0.079 -0.004", "HSE06": "0.186 0.068 0.003"}, "isotropic_coupling_MHz": {"r²SCAN": 4780, "LAK": 5334, "HSE06": 5366}, "principal_values_MHz": {"r²SCAN": [4713, 4715, 4911], "LAK": [5253, 5254, 5495], "HSE06": [5291, 5293, 5515]}}, {"nucleus": "¹⁷O of atom 83", "neighbours_(and_how_many_O_each_metal_has)": "In at 2.05 Å (3 O), In at 2.08 Å (6 O), In at 2.15 Å (5 O)", "from_the_defect_Å": 4.97, "in_the_perfect_film": "In at 2.08 Å (6 O), In at 2.12 Å (5 O), In at 2.17 Å (5 O)", "moved_from_there_Å": 0.46, "spin_in_s,_p_and_d": {"r²SCAN": "0.007 0.035 0.000", "LAK": "0.007 0.040 0.000", "HSE06": "0.008 0.037 0.000"}, "isotropic_coupling_MHz": {"r²SCAN": -60.7, "LAK": -62.7, "HSE06": -70.4}, "principal_values_MHz": {"r²SCAN": [-53.7, -53.9, -74.5], "LAK": [-55.2, -55.7, -77.2], "HSE06": [-62.4, -62.9, -86.0]}}, {"nucleus": "¹⁷O of atom 156", "neighbours_(and_how_many_O_each_metal_has)": "Ga at 1.86 Å (4 O), In at 2.08 Å (3 O), In at 2.10 Å (4 O)", "from_the_defect_Å": 3.23, "in_the_perfect_film": "Ga at 1.88 Å (4 O), In at 2.06 Å (4 O), In at 2.07 Å (5 O)", "moved_from_there_Å": 0.06, "spin_in_s,_p_and_d": {"r²SCAN": "0.008 0.032 0.000", "LAK": "0.008 0.038 0.000", "HSE06": "0.009 0.034 0.000"}, "isotropic_coupling_MHz": {"r²SCAN": -73.4, "LAK": -75.1, "HSE06": -84.1}, "principal_values_MHz": {"r²SCAN": [-66.7, -67.0, -86.4], "LAK": [-68.0, -68.3, -88.8], "HSE06": [-76.7, -77.1, -98.7]}}, {"nucleus": "¹¹⁵In of atom 44", "neighbours": "O at 2.02, 2.06, 2.07 and 2.08 Å; nearest metal In at 3.14 Å", "from_the_defect_Å": 3.05, "in_the_perfect_film": "O at 2.01, 2.05, 2.06 and 2.10 Å; nearest metal In at 3.29 Å", "moved_from_there_Å": 0.13, "spin_in_s,_p_and_d": {"r²SCAN": "0.012 0.007 0.001", "LAK": "0.012 0.008 0.000", "HSE06": "0.014 0.008 0.001"}, "isotropic_coupling_MHz": {"r²SCAN": 382, "LAK": 346, "HSE06": 397}, "principal_values_MHz": {"r²SCAN": [375, 376, 396], "LAK": [339, 339, 362], "HSE06": [389, 389, 414]}}, {"nucleus": "¹¹⁵In of atom 15", "neighbours": "O at 2.13, 2.14, 2.14, 2.15 and 2.24 Å; nearest metal Ga at 3.26 Å", "from_the_defect_Å": 5.5, "in_the_perfect_film": "O at 2.12, 2.14, 2.14, 2.15 and 2.28 Å; nearest metal Ga at 3.20 Å", "moved_from_there_Å": 0.12, "spin_in_s,_p_and_d": {"r²SCAN": "0.006 0.002 0.001", "LAK": "0.006 0.002 0.001", "HSE06": "0.007 0.002 0.001"}, "isotropic_coupling_MHz": {"r²SCAN": 191, "LAK": 162, "HSE06": 181}, "principal_values_MHz": {"r²SCAN": [187, 188, 197], "LAK": [158, 159, 169], "HSE06": [177, 178, 189]}}, {"nucleus": "¹¹⁵In of atom 17", "neighbours": "O at 2.10, 2.10, 2.10 and 2.10 Å; nearest metal Ga at 3.26 Å", "from_the_defect_Å": 3.96, "in_the_perfect_film": "O at 2.07, 2.07, 2.11, 2.25 and 2.29 Å; nearest metal In at 3.08 Å", "moved_from_there_Å": 1.19, "spin_in_s,_p_and_d": {"r²SCAN": "0.006 0.001 0.000", "LAK": "0.005 0.000 0.000", "HSE06": "0.006 0.001 0.000"}, "isotropic_coupling_MHz": {"r²SCAN": 191, "LAK": 141, "HSE06": 181}, "principal_values_MHz": {"r²SCAN": [189, 190, 193], "LAK": [140, 141, 144], "HSE06": [180, 180, 184]}}], "ESR_pattern's_standard_deviation_mT": {"whole": {"r²SCAN": 494.0, "LAK": 549.5, "HSE06": 553.5}, "without_the_nucleus_that_adds_most": {"r²SCAN": 58.5, "LAK": 48.0, "HSE06": 55.0}}, "run_times": ["r²SCAN single point with spin, and hyperfine couplings, in VASP (177 atoms): 2,222 s on 16 vCPUs (AMD EPYC).", "LAK single point with spin, and hyperfine couplings, in VASP (177 atoms): 3,127 s on 16 vCPUs (AMD EPYC).", "HSE06 single point with spin, and hyperfine couplings, in VASP (177 atoms): 6,884 s on 32 vCPUs (AMD EPYC)."]}